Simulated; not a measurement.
{"formula": "IrAs3O9", "space_group": "P-1", "property": "refractive index and optical absorption", "method": {"name": "r²SCAN by independent particles, moved to HSE06's gap, without excitons, local fields, phonons or spin–orbit coupling", "program": "dft", "known_error": "In our tests on 54 crystals with direct gaps over 1.2 eV, it missed the refractive index measured below the gap by 3% on average, while Abbe numbers were about a quarter too high, and absorption near the edge was often only half the measured."}, "notes": ["If p, d or f levels of Ir form a band edge, spin–orbit coupling mixes them, which can brighten a weak or forbidden transition, though not one that parity forbids, and can shrink the spread between polarisations.", "If this gap lies between the filled and the empty d levels of Ir, excitations within that shell can absorb light far below it.", "The onsets share the error of HSE06's gap. We have no test on such crystals, and in our tests on nine compounds of Pd, Pt or Ir without moments, none an oxide, fluoride or chloride, HSE06 missed the measured gap by 0.3 eV on average, either way.", "The remaining notes are on the crystal's structure and ground state.", "In our tests on compounds of Rh, Ir, Pd, Pt or Au with oxygen or a halogen, the gap in r²SCAN was typically 30 to 50% narrower than HSE06's, which may itself be too wide.", "With spin–orbit coupling a gap in r²SCAN is usually too narrow, so it needn't be nearer the real one than the gap without."], "caution": "Some of these results are doubtful; see the notes after them.", "structure": {"cell": {"a": 5.227, "b": 7.507, "c": 10.478, "alpha": 96.95, "beta": 93.08, "gamma": 92.76}, "sites": [["Ir", "1a", 0, 0, 0], ["Ir", "1g", 0, 0.5, 0.5], ["As", "2i", 0.2212, 0.3113, 0.2286], ["As", "2i", 0.4679, 0.036, 0.8201], ["As", "2i", 0.4982, 0.3387, 0.6356], ["O", "2i", 0.0715, 0.2596, 0.0845], ["O", "2i", 0.079, 0.2932, 0.3651], ["O", "2i", 0.1594, 0.069, 0.8384], ["O", "2i", 0.1834, 0.3643, 0.6313], ["O", "2i", 0.3262, 0.8846, 0.057], ["O", "2i", 0.3374, 0.6485, 0.4953], ["O", "2i", 0.3541, 0.5286, 0.2276], ["O", "2i", 0.4522, 0.8733, 0.3198], ["O", "2i", 0.4988, 0.1891, 0.2342]], "relaxed_in": "r²SCAN", "starting_structure": "a guess, made by putting other elements into another crystal's structure, and relaxing or resizing it with learned potentials"}, "values": {"refractive_index_at_long_wavelengths": 1.84, "electronic_permittivity": 3.37, "refractive_index_at_589_nm": 1.89, "refractive_index_at_589_nm_by_polarisation": {"at 6° from b": 1.81, "at 20° from c": 1.91, "at 15° from a": 1.96}, "birefringence_at_long_wavelengths": 0.118, "birefringence_at_589_nm": 0.148, "abbe_number": null, "onset_of_direct_absorption_at_1_per_μm_eV": 3.16, "onset_above_band_gap_eV": 0.56, "onset_of_direct_absorption_at_10_per_μm_eV": 3.63, "direct_absorption_at_589_nm_per_μm": 0, "efficiency_of_an_ideal_solar_cell_0.5_μm_thick_by_direct_absorption_percent": 3.1}, "ground_state": {"method": "r²SCAN", "program": "dft", "energy_above_hull_meV_per_atom": 77, "magnetic_order": "none"}, "notes_on_the_results": {"notes": ["Every transition is moved up by 1.22 eV, which makes the least direct gap 2.68 eV, as in HSE06. The band gap in HSE06 is 2.60 eV, and without phonons nothing is absorbed between the two.", "The transition across r²SCAN's least direct gap, at Γ, is forbidden or nearly so: its Kane energy 2|p|²/m is under 0.01 eV. No transition at that point up to 3.0 eV higher has a mean Kane energy of 1 eV.", "Direct absorption that is under 1 per μm, but can still matter in a thick piece, begins at the least direct gap of 2.68 eV.", "Some polarisation reaches 1 per μm at 3.11 eV, and at 3.24 eV all of them do, a spread of 0.13 eV. The first polarisation lies at 38° from a and the last at 19° from c, 71° apart.", "Up to 10 eV, the mean ε₂, smoothed by 0.1 eV, has peaks of 1.7 at 4.1 eV and 3.6 at 7.4 eV.", "The mean index rises by 0.0540 from 656 to 486 nm, for an Abbe number of 16.6, which doesn't count, since the crystal absorbs at or near those wavelengths.", "Sunlight (AM1.5G) offers 5.0 mA/cm² above the band gap of 2.60 eV, of which a film 500 nm thick on a mirror, with no reflection at its front, absorbs 1.5 by direct transitions. With only the radiative loss of a perfect absorber with that gap, a film's efficiency would be 3.1%.", "Spin–orbit coupling, which is left out, narrows the least direct gap by 0.19 eV, and may move the onsets by as much."]}, "run_times": {"this_property": ["HSE06 single point with band energies (26 atoms, 40 k-points, bands at 5 k-points): 36 s on 32 vCPUs (Intel Xeon).", "r²SCAN single point with independent-particle optics (26 atoms, 48 k-points, 12-point k-mesh for the optics, 210 bands, k·p interpolation between the k-points): 36 s on 16 vCPUs (AMD EPYC).", "r²SCAN single point with independent-particle optics (26 atoms, 48 k-points, 1 k-point for the optics, 45 empty bands): 19 s on 16 vCPUs (AMD EPYC).", "Together these used 34 vCPU-minutes."]}}